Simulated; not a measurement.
{"title": "Al(CH₃)₃(g) + H* → Al(CH₃)₂* + CH₄(g), at a surface N adatom on H-covered InN(0001)-2×2 with N adatoms", "sort": "exchange with a surface group", "process": "epitaxy on InN from the vapour, or its doping, pretreatment or contamination", "equation": "Al(CH₃)₃(g) + H* → Al(CH₃)₂* + CH₄(g)", "surface": "H-covered InN(0001)-2×2 with N adatoms: the face that ends in In, with one adatom over a hollow and one rest atom in each 2×2 unit. Each dangling bond bears H. The site is a surface N atom. In the equation, * marks a group on the surface.", "molecules": ["trimethylaluminium"], "series": [{"series": "exchange with a surface group, as the crystal changes (reaction: Al(CH₃)₃(g) + H* → Al(CH₃)₂* + CH₄(g); face: (0001)-2×2 with N adatoms; cover of the other sites: H; at a surface N adatom)", "what_changes": "the crystal", "here": "InN"}, {"series": "exchange with a surface group, as the reaction changes (crystal: InN; face: (0001)-2×2 with N adatoms; cover of the other sites: H; at a surface N adatom)", "what_changes": "the reaction", "here": "Al(CH₃)₃(g) + H* → Al(CH₃)₂* + CH₄(g)"}, {"series": "exchange with a surface group, as the face changes (reaction: Al(CH₃)₃(g) + H* → Al(CH₃)₂* + CH₄(g); crystal: InN; cover of the other sites: H)", "what_changes": "the face", "here": "(0001)-2×2 with N adatoms, at a surface N adatom"}], "method": {"slab": "The slab has 8 atomic layers, and was built at the bulk's r²SCAN+rVV10 lattice constants. Its lowest two layers are held, as is the underside's ending of H on three dangling bonds in four and BF₃ on the fourth. The top's reconstruction and cover were chosen, and weren't tested against others. For this record DFT relaxed all but the 45 held atoms of the slab's 126 (In₄₈B₃N₅₁H₁₅F₉), in a periodic cell of 12.25 by 12.25 Å at 120° (1.30 nm²) that is 30 Å high.", "dft": "Plane-wave PAW DFT in our DFT code, with a cutoff of 570 eV (around which the plane waves fade out), a 2×2 mesh of k-points shifted from Γ by 0.5 and 0.5 of a step, Gaussian smearing of 0.02 eV and a dipole correction. Each gas is one molecule in a box, at the same cutoff. Structures were converged on r²SCAN+rVV10's own forces, to 0.03 eV/Å unless a doubt says otherwise, by our optimiser, in which a learned potential only chooses the next point. Each energy is then a single point with a search for lower electronic states, magnetic ones included. The values in HSE06-D3(BJ), rev-vdW-DF2 and RPBE are such single points on r²SCAN+rVV10's structures, and not those methods' own minima or saddles. RPBE has no dispersion term, so can put a state that dispersion binds, as it does a large adsorbed molecule, far too high.", "search": "Paths were searched with the potential PET-MAD (PET-MAD-S 1.6, learned from r²SCAN without spin), with D3(BJ) added. From 1 choice of reacting atoms it relaxed 112 poses with the bonds half made, tried to climb from 16 of them to saddles, and drove the bonds from 10 other starts, and found 26 paths, repeats included. 2 of the lowest paths were then tried in DFT. The record gives one that runs downhill from the gas if there is one, and otherwise the lowest, preferring those without side reactions. Each saddle has a negative curvature in DFT, and was followed down on both sides. A lower path, or another reaction altogether, may exist. Any barrier between the gas and the path's start wasn't searched for in DFT.", "zero_point_terms": "They are harmonic, from the vibrations of 18 atoms at and around the reacting bonds, with all the others held. Each is for r²SCAN+rVV10's own states, and needn't suit a method whose value is between others.", "warnings": "The optimiser's points go through the program's interface for dynamics, which can warn of a trajectory's energy whenever the search jumps to an unrelated structure. A real change of electronic state at a given structure shows against its single point, and is then listed as a doubt."}, "known_errors": ["This sort of step hasn't been checked against measurements. Where 17 of our saddles' energies from the gas were set against experiments, mostly for small molecules on silicon and metals, r²SCAN+rVV10 was off by 0.38 eV on average (70% of their mean size), and too low in 16. On the same structures the error was 0.30 eV (55%) in rev-vdW-DF2, 0.28 eV (51%) in RPBE.", "In 94 random steps of this kind, a second search with two to four times the tries found a path more than 0.1 eV lower, or one with no barrier, in 6, where barriers averaged 1.0 eV. Six slower ones hadn't ended, and neither search can find a mechanism that wasn't among its routes.", "On our structures, mostly of non-metals, VASP's single points repeated 133 of r²SCAN+rVV10's barriers to 0.008 eV on average (1% of their mean size), and 159 reaction energies to 0.012 eV (1%). A finer k-mesh moved such values by under 0.01 eV on average (under 1%), and by 0.17 eV at most.", "Energies are electronic ones, extrapolated to no smearing, with no zero-point, thermal or entropy terms and no spin–orbit coupling. They hold for this slab and coverage, and the slab's size wasn't varied for this case."], "doubts": ["Some of these results are doubtful; see the notes after them."], "reacting_bonds": {"site_and_mechanism": "the molecule's C atom bonds to the surface group's H atom, and the rest of the molecule stays on the surface", "bonds_to_form": ["C128–H125"], "bonds_to_break": ["Al127–C128", "N119–H125"], "pairs_that_the_search_drew_together": ["Al127–N119"]}, "outcome": "Two saddles were found on the path.", "values": [{"quantity": "barrier", "definition": "The energy of saddle 2 less that of intermediate 2. It's the path's largest rise from a minimum to a later saddle.", "eV": {"r²SCAN+rVV10": 1.76, "HSE06-D3(BJ)": 1.86, "rev-vdW-DF2": 1.67, "RPBE": 1.72}, "agreement": "The slab's 3 methods with dispersion span 0.19 eV, or 11% of r²SCAN+rVV10's value.", "zero_point_term_to_add_eV": {"r²SCAN+rVV10": -0.14}}, {"quantity": "saddle's energy from the gas", "definition": "The energy of saddle 2 less that of the reactants apart. It's negative where the saddle lies below the gas's level.", "eV": {"r²SCAN+rVV10": -0.85, "HSE06-D3(BJ)": -1.0, "rev-vdW-DF2": -0.64, "RPBE": 0.22}, "agreement": "The slab's 3 methods with dispersion agree on the sign, and span 0.36 eV, or 42% of r²SCAN+rVV10's value. RPBE, without dispersion, has the opposite sign to r²SCAN+rVV10.", "zero_point_term_to_add_eV": {"r²SCAN+rVV10": -0.06}}, {"quantity": "reverse barrier, out of an earlier well", "definition": "The energy of saddle 1 less that of intermediate 2. It's the largest such rise on the way back from the path's end. Intermediate 2 comes before the step's own change is complete, and from the path's end back to it the largest rise is only 0.71 eV in r²SCAN+rVV10.", "eV": {"r²SCAN+rVV10": 1.13, "HSE06-D3(BJ)": 1.23, "rev-vdW-DF2": 1.26, "RPBE": 1.45}, "agreement": "The slab's 3 methods with dispersion span 0.13 eV, or 12% of r²SCAN+rVV10's value.", "zero_point_term_to_add_eV": {"r²SCAN+rVV10": -0.03}}, {"quantity": "adsorption energy", "definition": "The energy of the path's start less that of the reactants apart. It's negative where the gas binds. The value includes a change of the surface's own, in which In10–N119 parted. Only places near the reacting sites were searched.", "eV": {"r²SCAN+rVV10": -1.97, "HSE06-D3(BJ)": -2.18, "rev-vdW-DF2": -1.64, "RPBE": -0.76}, "agreement": "The slab's 3 methods with dispersion agree on the sign, and span 0.54 eV, or 27% of r²SCAN+rVV10's value. RPBE, without dispersion, has the same sign as r²SCAN+rVV10.", "zero_point_term_to_add_eV": {"r²SCAN+rVV10": 0.08}}, {"quantity": "reaction energy", "definition": "The energy of the products apart less that of the reactants apart. It's negative where the step releases energy. The surface after was relaxed from this path's end, and may not be in its lowest form.", "eV": {"r²SCAN+rVV10": -1.31, "HSE06-D3(BJ)": -1.38, "rev-vdW-DF2": -1.21, "RPBE": -0.87}, "agreement": "The slab's 3 methods with dispersion agree on the sign, and span 0.17 eV, or 13% of r²SCAN+rVV10's value. RPBE, without dispersion, has the same sign as r²SCAN+rVV10.", "zero_point_term_to_add_eV": {"r²SCAN+rVV10": 0.02}}, {"quantity": "reaction energy before anything leaves", "definition": "The energy of the path's end less that of the reactants apart.", "eV": {"r²SCAN+rVV10": -1.56, "HSE06-D3(BJ)": -1.66, "rev-vdW-DF2": -1.42, "RPBE": -0.78}, "agreement": "The slab's 3 methods with dispersion agree on the sign, and span 0.24 eV, or 15% of r²SCAN+rVV10's value. RPBE, without dispersion, has the same sign as r²SCAN+rVV10.", "zero_point_term_to_add_eV": {"r²SCAN+rVV10": 0.06}}, {"quantity": "desorption energy of what leaves", "definition": "The energy of the products apart less that of the path's end. It includes the surface's relaxation afterwards, and no barrier to it was searched for.", "eV": {"r²SCAN+rVV10": 0.25, "HSE06-D3(BJ)": 0.28, "rev-vdW-DF2": 0.2, "RPBE": -0.09}, "agreement": "The slab's 3 methods with dispersion agree on the sign, and span 0.08 eV, or 32% of r²SCAN+rVV10's value. RPBE, without dispersion, has the opposite sign to r²SCAN+rVV10.", "zero_point_term_to_add_eV": {"r²SCAN+rVV10": -0.04}}], "rate_constants": {"about": "log₁₀ of rates in s⁻¹ over one saddle at one site, by harmonic transition-state theory. Each takes its method's energies, and r²SCAN+rVV10's quantum vibrations of the atoms that the zero-point terms cover, with those under 50 cm⁻¹ raised to that. The spread is that of the methods with dispersion. It isn't the whole error, since tunnelling, other paths, anharmonic motion and the other atoms' entropy are left out. None is given where a barrier is too low for the theory, or from a molecule that the method binds by under 3kT. They haven't been checked against measurements, and aren't rates of growth or etching.", "tables": [{"of": "From the gas over saddle 2. It's for a free site and an ideal gas at 1 Torr, and holds while adsorbed molecules mostly desorb again. None is given where they would mostly fill the site.", "rates": [{"celsius": 700, "log10_per_second": {"r²SCAN+rVV10": null, "HSE06-D3(BJ)": null, "rev-vdW-DF2": 3.9, "RPBE": -0.6}}]}, {"of": "From intermediate 2 over saddle 2.", "rates": [{"celsius": 400, "log10_per_second": {"r²SCAN+rVV10": 0.9, "HSE06-D3(BJ)": 0.1, "rev-vdW-DF2": 1.5, "RPBE": 1.1}, "spread_in_decades": 1.4}, {"celsius": 550, "log10_per_second": {"r²SCAN+rVV10": 3.1, "HSE06-D3(BJ)": 2.5, "rev-vdW-DF2": 3.6, "RPBE": 3.3}, "spread_in_decades": 1.1}, {"celsius": 700, "log10_per_second": {"r²SCAN+rVV10": 4.7, "HSE06-D3(BJ)": 4.1, "rev-vdW-DF2": 5.1, "RPBE": 4.9}, "spread_in_decades": 1.0}]}, {"of": "Backwards from intermediate 2 over saddle 1.", "rates": [{"celsius": 400, "log10_per_second": {"r²SCAN+rVV10": 3.9, "HSE06-D3(BJ)": 3.2, "rev-vdW-DF2": 3.0, "RPBE": 1.5}, "spread_in_decades": 0.9}, {"celsius": 550, "log10_per_second": {"r²SCAN+rVV10": 5.4, "HSE06-D3(BJ)": 4.8, "rev-vdW-DF2": 4.7, "RPBE": 3.5}, "spread_in_decades": 0.7}, {"celsius": 700, "log10_per_second": {"r²SCAN+rVV10": 6.5, "HSE06-D3(BJ)": 5.9, "rev-vdW-DF2": 5.8, "RPBE": 4.8}, "spread_in_decades": 0.7}]}]}, "notes": ["Where two minima follow each other on the path, the saddle between them wasn't located. They can differ in conformation or in bonding."], "states": {"about": "All of these are r²SCAN+rVV10's, unless a key names another method. An atom's number is its place in the cell, and a bonded neighbour is any atom within about 1.3 times the sum of the covalent radii, which at a saddle can be a mere contact. Energies count from the surface before the step, with any arriving gas far away. An imaginary wavenumber is from DFT's curvature along a direction that the optimiser's model gave, so its size is a lower limit. Stiff vibrations are the harmonic ones above 1300 cm⁻¹, of the atoms around the reacting bonds alone. A slab's gap and edges are those of the whole thin slab at its k-points, surface states and underside included, so they aren't the material's own. Those points omit Γ, so they can overstate even the slab's gap, and serve only to compare states. Where a molecule has no bound empty level, its LUMO is a state of its box. The dipole is the whole cell's, and is positive where its positive end is on top.", "in_order": [{"state": "the surface before the step", "is": "a minimum", "lengths_Å": {"N119–H125": 1.02}, "stiff_vibrations_per_cm": [3474], "bonded_neighbours_Å": {"N119": "H125 1.02, In10 2.25, In7 2.26, In6 2.26", "H125": "N119 1.02"}, "bader_charges_e": {"N119": -1.35, "H125": 0.35}, "gap_eV": {"r²SCAN+rVV10": 1.17, "HSE06-D3(BJ)": 1.77}, "band_edges_from_the_vacuum_eV": {"r²SCAN+rVV10": {"highest_filled": -5.23, "lowest_empty": -4.07}, "HSE06-D3(BJ)": {"highest_filled": -5.61, "lowest_empty": -3.83}}, "dipole_e_Å": 1.78}, {"state": "the arriving gas", "is": "a molecule of AlC₃H₉", "lengths_Å": {"Al127–C128": 1.95}, "bonded_neighbours_Å": {"Al127": "C132 1.95, C128 1.95, C136 1.95", "C128": "H130 1.09, H131 1.09, H129 1.10, Al127 1.95"}, "bader_charges_e": {"Al127": 2.35, "C128": -0.75}, "homo_lumo_gap_eV": {"r²SCAN+rVV10": 5.76, "HSE06-D3(BJ)": 6.41}}, {"state": "the path's start", "is": "a minimum", "energy_eV": -1.97, "lengths_Å": {"C128–H125": 3.27, "Al127–C128": 1.97, "N119–H125": 1.03, "Al127–N119": 1.88}, "bonded_neighbours_Å": {"N119": "H125 1.03, Al127 1.88, In6 2.25, In7 2.25", "H125": "N119 1.03", "Al127": "N119 1.88, C136 1.97, C128 1.97, C132 2.25", "C128": "H129 1.09, H130 1.10, H131 1.10, Al127 1.97"}, "bader_charges_e": {"N119": -1.61, "H125": 0.34, "Al127": 2.42, "C128": -0.72, "sum over the atoms from the gas": 0.18}, "gap_eV": {"r²SCAN+rVV10": 1.22, "HSE06-D3(BJ)": 1.84}, "dipole_e_Å": 1.44, "other_bonds_since_the_reactants": "In10–C132 formed, and In10–N119 parted"}, {"state": "saddle 1", "is": "a saddle", "energy_eV": -1.48, "lengths_Å": {"C128–H125": 3.37, "Al127–C128": 2.24, "N119–H125": 1.02, "Al127–N119": 1.83}, "angles_deg": {"Al127–C128–H125": 44, "N119–H125–C128": 71}, "imaginary_wavenumber_per_cm": 104, "bonded_neighbours_Å": {"N119": "H125 1.02, Al127 1.83, In6 2.11, In7 2.59", "H125": "N119 1.02", "Al127": "N119 1.83, C136 1.96, C132 2.01, C128 2.24", "C128": "H131 1.09, H130 1.09, H129 1.10, Al127 2.24, In7 2.42"}, "bader_charges_e": {"N119": -1.68, "H125": 0.34, "Al127": 2.43, "C128": -0.64}, "gap_eV": {"r²SCAN+rVV10": 1.02, "HSE06-D3(BJ)": 1.68}, "dipole_e_Å": 1.46, "other_bonds_since_the_reactants": "In7–C128 and In10–C132 formed, and In10–N119 parted"}, {"state": "intermediate 1", "is": "a minimum", "energy_eV": -2.44, "lengths_Å": {"C128–H125": 5.17, "Al127–C128": 5.09, "N119–H125": 1.02, "Al127–N119": 1.86}, "other_bonds_since_the_reactants": "In4–N119, In7–C128 and H123–Al127 formed, and In7–N119 and In10–N119 parted"}, {"state": "intermediate 2", "is": "a minimum", "energy_eV": -2.61, "lengths_Å": {"C128–H125": 2.49, "Al127–C128": 4.84, "N119–H125": 1.02, "Al127–N119": 1.88}, "bonded_neighbours_Å": {"N119": "H125 1.02, Al127 1.88, In10 2.26, In6 2.26", "H125": "N119 1.02", "Al127": "H123 1.79, N119 1.88, C136 1.97, C132 1.97", "C128": "H131 1.09, H130 1.09, H129 1.09, In7 2.19"}, "bader_charges_e": {"N119": -1.63, "H125": 0.36, "Al127": 2.4, "C128": -0.39}, "gap_eV": {"r²SCAN+rVV10": 1.21, "HSE06-D3(BJ)": 1.83}, "dipole_e_Å": 1.53, "other_bonds_since_the_reactants": "In7–C128 and H123–Al127 formed, and In7–N119 parted"}, {"state": "saddle 2", "is": "a saddle", "energy_eV": -0.85, "lengths_Å": {"C128–H125": 1.29, "Al127–C128": 4.04, "N119–H125": 1.51, "Al127–N119": 1.84}, "angles_deg": {"Al127–C128–H125": 30, "N119–H125–C128": 166}, "imaginary_wavenumber_per_cm": 1114, "bonded_neighbours_Å": {"N119": "Al127 1.84, In6 2.19, In10 2.19", "H125": "C128 1.29", "Al127": "N119 1.84, H123 1.96, C136 1.97, C132 1.98", "C128": "H131 1.09, H130 1.09, H129 1.10, H125 1.29, In7 2.48"}, "bader_charges_e": {"N119": -1.73, "H125": 0.33, "Al127": 2.39, "C128": -0.38}, "gap_eV": {"r²SCAN+rVV10": 0.88, "HSE06-D3(BJ)": 1.51}, "dipole_e_Å": 1.5, "other_bonds_since_the_reactants": "In7–C128 and H123–Al127 formed, and In7–N119 parted"}, {"state": "the path's end", "is": "a minimum", "energy_eV": -1.56, "lengths_Å": {"C128–H125": 1.09, "Al127–C128": 3.72, "N119–H125": 3.56, "Al127–N119": 1.8}, "bonded_neighbours_Å": {"N119": "Al127 1.80, In6 2.26, In10 2.26, In7 2.28", "H125": "C128 1.09", "Al127": "N119 1.80, C132 1.96, C136 1.96", "C128": "H130 1.09, H131 1.09, H125 1.09, H129 1.09"}, "bader_charges_e": {"N119": -1.82, "H125": -0.01, "Al127": 2.37, "C128": -0.01}, "gap_eV": {"r²SCAN+rVV10": 1.18, "HSE06-D3(BJ)": 1.78}, "dipole_e_Å": 1.72}, {"state": "the surface after the step", "is": "a minimum", "lengths_Å": {"Al127–N119": 1.8}, "bonded_neighbours_Å": {"N119": "Al127 1.80, In6 2.26, In10 2.26, In7 2.28", "Al127": "N119 1.80, C132 1.95, C136 1.97"}, "bader_charges_e": {"N119": -1.82, "Al127": 2.37}, "gap_eV": {"r²SCAN+rVV10": 1.17, "HSE06-D3(BJ)": 1.78}, "band_edges_from_the_vacuum_eV": {"r²SCAN+rVV10": {"highest_filled": -5.37, "lowest_empty": -4.2}, "HSE06-D3(BJ)": {"highest_filled": -5.76, "lowest_empty": -3.98}}, "dipole_e_Å": 1.68}, {"state": "the leaving gas", "is": "a molecule of CH₄", "lengths_Å": {"C128–H125": 1.09}, "bonded_neighbours_Å": {"H125": "C128 1.09", "C128": "H129 1.09, H125 1.09, H131 1.09, H130 1.09"}, "bader_charges_e": {"H125": 0.0, "C128": 0.02}, "homo_lumo_gap_eV": {"r²SCAN+rVV10": 9.74, "HSE06-D3(BJ)": 10.18}}]}, "structures": {"about": "Positions in Å of the reacting groups and the atoms that hold them, with the vacuum along +z. The slab is periodic in its plane, so two bonded atoms may be printed a cell apart. The minima and saddles are r²SCAN+rVV10's.", "the path's start": "In6 3.95 3.61 17.30; In7 1.16 5.22 17.29; In10 4.10 7.10 17.35; N119 2.69 4.66 18.84; H123 7.29 5.31 19.08; H125 2.24 3.87 19.32; Al127 3.29 5.74 20.26; C128 1.75 6.49 21.21; H129 2.02 7.13 22.06; H130 1.10 7.10 20.57; H131 1.13 5.68 21.62; C132 4.37 7.61 19.61; H133 5.46 7.69 19.51; H134 3.93 8.60 19.45; H135 4.25 7.49 20.70; C136 4.72 4.83 21.25; H137 5.60 4.62 20.63; H138 5.08 5.39 22.11; H139 4.37 3.86 21.63", "saddle 1": "In6 4.00 3.57 17.32; In7 1.14 5.24 17.52; In10 4.11 7.12 17.08; N119 3.00 4.26 19.05; H123 7.21 5.31 19.09; H125 2.50 3.43 19.39; Al127 2.62 5.65 20.16; C128 0.48 6.11 19.68; H129 0.77 6.77 20.52; H130 -0.17 6.79 19.12; H131 -0.14 5.33 20.12; C132 3.77 7.26 19.79; H133 4.78 7.02 19.41; H134 3.34 8.11 19.24; H135 4.00 7.70 20.77; C136 2.42 5.24 22.07; H137 3.37 4.91 22.49; H138 2.09 6.10 22.67; H139 1.70 4.44 22.25", "saddle 2": "In6 4.10 3.72 17.35; In7 1.04 5.31 17.23; In10 4.09 6.90 17.34; N119 3.82 5.31 18.83; H123 6.86 5.29 18.95; H125 2.35 5.30 19.14; Al127 5.22 5.35 20.02; C128 1.19 5.32 19.70; H129 0.14 5.19 19.41; H130 1.38 4.49 20.39; H131 1.24 6.27 20.24; C132 5.62 7.13 20.78; H133 5.75 7.89 20.00; H134 4.81 7.49 21.42; H135 6.54 7.14 21.38; C136 5.63 3.67 20.96; H137 6.59 3.70 21.49; H138 4.86 3.42 21.71; H139 5.67 2.82 20.27", "the path's end": "In6 4.01 3.69 17.28; In7 1.21 5.31 17.28; In10 4.00 6.92 17.29; N119 3.09 5.30 18.56; H123 7.09 5.30 19.06; H125 -0.06 6.03 20.04; Al127 3.23 5.08 20.34; C128 -0.49 5.12 20.46; H129 -0.05 4.24 19.98; H130 -0.27 5.09 21.53; H131 -1.57 5.12 20.30; C132 2.89 6.55 21.59; H133 2.28 7.34 21.15; H134 2.40 6.22 22.51; H135 3.84 7.01 21.90; C136 3.82 3.31 20.96; H137 4.88 3.16 20.72; H138 3.71 3.14 22.03; H139 3.27 2.51 20.45"}, "notes_on_the_results": {"doubts": ["The barrier counts from a well 0.64 eV below the whole adsorbed gas, in which a ligand has passed to the surface (In7–C128 formed). It isn't that of a direct exchange."]}, "run_times": ["relaxations with the learned potential PET-MAD and D3(BJ) (126 atoms): 28 s on 8 vCPUs (Intel Xeon).", "search for the step's paths with the learned potential PET-MAD and D3(BJ) (139 atoms): 1,584 s on 16 vCPUs (Intel Xeon).", "r²SCAN+rVV10 relaxation in our DFT code, with the learned potential PET-MAD choosing the steps, 3 runs (126 to 139 atoms): 95 to 205 s each on 16 vCPUs (AMD EPYC).", "r²SCAN+rVV10 single point in our DFT code, with a search for lower electronic states, 9 runs (126 to 139 atoms): 188 to 434 s each on 16 vCPUs (AMD EPYC, Intel Xeon, Intel Xeon 6975P-C).", "r²SCAN+rVV10 relaxation of a molecule in our DFT code, with the learned potential PET-MAD choosing the steps, 2 runs (5 to 13 atoms): 18 to 46 s each on 8 vCPUs (AMD EPYC).", "r²SCAN+rVV10 single point of a molecule in our DFT code, with a search for lower electronic states, 2 runs (5 to 13 atoms): 20 to 44 s each on 8 vCPUs (AMD EPYC).", "r²SCAN+rVV10 search for saddles and their ends in our DFT code, with the learned potential PET-MAD choosing the steps (139 atoms): 9,778 s on 16 vCPUs (Intel Xeon).", "rev-vdW-DF2 single point of a molecule in our DFT code, with a search for lower electronic states, 2 runs (5 to 13 atoms): 31 to 71 s each on 8 vCPUs (AMD EPYC, Intel Xeon).", "RPBE single point of a molecule in our DFT code, with a search for lower electronic states, 2 runs (5 to 13 atoms): 19 to 55 s each on 8 vCPUs (AMD EPYC, Intel Xeon).", "HSE06-D3(BJ) single point of a molecule in our DFT code, with a search for lower electronic states, 2 runs (5 to 13 atoms): 10 to 40 s each on 8 vCPUs (AMD EPYC).", "rev-vdW-DF2 single point in our DFT code, with a search for lower electronic states (126 atoms): 379 s on 16 vCPUs (Intel Xeon).", "RPBE single point in our DFT code, with a search for lower electronic states (126 atoms): 162 s on 16 vCPUs (AMD EPYC).", "HSE06-D3(BJ) single point in our DFT code, with a search for lower electronic states (126 atoms): 1,490 s on 16 vCPUs (AMD EPYC).", "rev-vdW-DF2 single points on 6 structures in our DFT code, with a search for lower electronic states (139 atoms): 2,610 s on 16 vCPUs (Intel Xeon).", "RPBE single points on 6 structures in our DFT code, with a search for lower electronic states (139 atoms): 4,372 s on 16 vCPUs (Intel Xeon).", "HSE06-D3(BJ) single points on 6 structures in our DFT code, with a search for lower electronic states (139 atoms): 224 s on one H100.", "r²SCAN+rVV10 force constants by finite differences in our DFT code, 7 runs (126 to 139 atoms): 1,414 to 7,411 s each on 16 vCPUs (AMD EPYC, Intel Xeon).", "r²SCAN+rVV10 force constants by finite differences in our DFT code, 2 runs (5 to 13 atoms): 179 to 387 s each on 8 vCPUs (AMD EPYC, Intel Xeon)."]}